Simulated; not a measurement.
{"formula": "Rb3Ti2Br9", "space_group": "Cmc2_1", "property": "relaxed structure and formation energy", "method": {"name": "r²SCAN+U+rVV10 (U = 1.4 eV on Ti)", "program": "dft", "known_error": "On oxides and halides with a U in our tests, it missed measured formation enthalpies by 0.03 eV per atom and volumes by 2% on average. Its competing phases and elements may have used any of our builds. Put on one zero, their energies agreed within 0.13 meV per atom in nine of ten, but about one magnetic run in fifty ended in another state."}, "notes": ["A learned potential took the relaxation's first steps, and DFT finished it. No distortion of lower symmetry was looked for, except any that an order of spins or orbitals brings, so the crystal may be unstable against one.", "The hull is built from a list of measured and predicted phases of these elements, in the same method. Most of those were relaxed by a learned potential and then loosely by DFT, which in a few left the potential's cell as it was.", "The energies of the metals with a U, and of O₂, F₂ and Cl₂, each have a shift that is fitted to measured formation enthalpies.", "A label such as Rb1 counts that element's sites, in the structure's order.", "The formation energy is relative to bcc Rb, Ti's fitted energy and solid Br₂.", "In our tests on five chlorides and bromides, the gap in r²SCAN with a U was up to 1.5 eV too narrow.", "r²SCAN+U+rVV10 can choose the wrong magnetic order, or give one to a crystal that really has none.", "A U can give moments to a compound with one d electron that really has none, as it does the metal SrVO₃, and VO₂, whose ions really pair.", "With a U, an order of the d orbitals can distort a crystal far more than it really does."], "caution": "Some of these results are doubtful; see the notes after them.", "structure": {"cell": {"a": 7.363, "b": 12.902, "c": 18.626}, "sites": [["Rb", "4a", 0, 0.0068, 0], ["Rb", "4a", 0, 0.3241, 0.3219], ["Rb", "4a", 0, 0.338, 0.6792], ["Ti", "4a", 0, 0.3366, 0.094], ["Ti", "4a", 0, 0.3431, 0.9086], ["Br", "4a", 0, 0.1679, 0.1633], ["Br", "4a", 0, 0.1779, 0.836], ["Br", "4a", 0, 0.4992, 0.5047], ["Br", "8b", 0.2412, 0.2579, 0.9995], ["Br", "8b", 0.2465, 0.0869, 0.6641], ["Br", "8b", 0.2477, 0.4268, 0.8377]], "relaxed_in": "r²SCAN+U+rVV10 (U = 1.4 eV on Ti)", "before_relaxation": {"source": "a calculated one from the Materials Cloud three-dimensional crystals database, as copied in the data set Massive Atomic Diversity", "space_group": "P6_3/mmc", "cell": {"a": 7.418, "c": 18.084}, "sites": [["Rb", "2b", 0, 0, 0.25], ["Rb", "4f", "1/3", "2/3", 0.0651], ["Ti", "4f", "1/3", "2/3", 0.6704], ["Br", "6h", 0.4999, 0.9998, 0.25], ["Br", "12k", 0.1715, 0.343, 0.592]]}}, "values": {"formation_energy_eV_per_atom": -1.719, "energy_above_hull_meV_per_atom": 0, "band_gap_eV": 1.47, "gap_is_direct": true, "least_direct_gap_eV": 1.47, "density_g_per_cm3": 4.02, "volume_Å3_per_atom": 31.59, "magnetic_order": "ferromagnetic", "kind_of_order_is_decided_in_this_method": false, "net_moment_μB_per_formula_unit": 2.0, "dimensions_of_bonding": 3, "is_polar": true, "nearest_neighbours_Å": {"Ti–Br": 2.48, "Rb–Br": 3.58}, "neighbours": {"Rb1": "12 Br at 3.68 to 3.77 Å [RbBr₁₂ anticuboctahedron]", "Rb2 and Rb3": "12 Br at 3.58 to 4.08 Å [RbBr₁₂ cuboctahedron]", "Ti1 and Ti2": "6 Br at 2.48 to 2.71 Å [TiBr₆ octahedron, angles 82 to 98°]", "Br1, Br2, Br5 and Br6": "1 Ti at 2.48 to 2.53 Å and 4 Rb at 3.58 to 3.77 Å", "Br3 and Br4": "2 Ti at 2.69 to 2.71 Å (79 to 80° apart) and 4 Rb at 3.68 to 4.08 Å"}, "shortest_distances_of_other_pairs_Å": {"Ti–Ti": 3.45}, "lowest_mixture_of_other_formulas": [{"formula": "Rb3TiBr6", "space_group": "P2_1/c", "share_of_atoms": 0.714, "formation_energy_eV_per_atom": -1.779, "structure_is_from": "Alexandria"}, {"formula": "TiBr3", "space_group": "P-1", "share_of_atoms": 0.286, "formation_energy_eV_per_atom": -1.432, "structure_is_from": "the Materials Project"}], "energy_above_that_mixture_meV_per_atom": -38}, "measured": ["Measured on Rb3Ti2Br9 (phase not stated): formation enthalpy -606.4 kcal/mol, or -1.878 eV/atom.", "Measured on Rb3Ti2Br9 (phase not stated): formation enthalpy -606.4 kcal/mol."], "notes_on_the_results": {"notes": ["The crystal's relaxation began in space group P6_3/mmc with 28 atoms in the primitive cell, and didn't keep that symmetry.", "Through its 6 Br, each Ti shares a face with 1 Ti. That count leaves out Rb.", "No other structure of this formula was found to lie lower.", "The magnetic order is undecided, since the lowest states are too close to rank with confidence.", "The gap depends on the order: in r²SCAN+U+rVV10 and on the same k-points, another state, with opposed spins and no net moment, has a gap that is 0.07 eV wider.", "Occupations of the d shells' natural orbitals, out of 1 for each spin, with U = 1.4 eV on Ti: Ti2, majority 0.99, 0.29, 0.25, 0.12, 0.11 and minority 0.24, 0.23, 0.10, 0.09, 0.07; Ti1, majority 0.98, 0.29, 0.26, 0.11 × 2 and minority 0.24, 0.23, 0.10, 0.09, 0.07.", "The electrons with a U may settle in several states, and this is the lowest that a search found in this cell. The orbitals with a U have less symmetry than the starting structure, and the atoms were free to follow.", "The band gap is direct, at the zone-boundary point k = (0, 1, 0). Both edges of the gap belong to the majority spin. The valence bands are as high at a point near k = (0.18, 1, 0), to within 0.01 eV. Here k is in the reciprocal axes of the conventional cell."]}, "run_times": {"relaxation_and_ground_state": ["The learned potential PET-MAD, first guess at the structure, which DFT may not use (28 atoms): 10 s on 4 vCPUs (Intel Xeon).", "r²SCAN+U+rVV10 single point (28 atoms, 18 k-points, spin-polarised): 41 s on 16 vCPUs (AMD EPYC).", "r²SCAN+U+rVV10 search for the lowest filling of the orbitals, 3 runs (28 atoms, 4 k-points, spin-polarised, light settings): 1.7 to 27 min each on 4 vCPUs (AMD EPYC), summing to 53 min.", "r²SCAN+U+rVV10 single point, 21 runs (spin-polarised): from 16 s (28 atoms, 9 k-points, light settings) to 83 s (56 atoms, 8 k-points, light settings) on 16 vCPUs (AMD EPYC), summing to 13 min.", "r²SCAN+U+rVV10 single point (28 atoms, 12 k-points, light settings): 24 s on 4 vCPUs (AMD EPYC).", "r²SCAN+U+rVV10 relaxation, 5 runs (28 atoms, spin-polarised): from 64 s (12 k-points, 5 steps) to 1.7 min (50 k-points, 2 steps) on 16 vCPUs (AMD EPYC), summing to 7.5 min.", "r²SCAN+U+rVV10 single point with band energies, 3 runs (28 atoms, 50 k-points, spin-polarised): from 53 s (bands at 11 k-points) to 84 s (bands at 29 k-points) on 16 vCPUs (AMD EPYC), summing to 3.2 min.", "Together these used 10 vCPU-hours."]}}